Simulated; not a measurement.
{"formula": "CdGaAsS", "space_group": "R3m", "property": "infrared spectrum", "method": {"name": "r²SCAN, from the harmonic vibrations at Γ and the Born charges", "program": "dft", "known_error": "In our tests of r²SCAN on 200 measured infrared and Raman lines of 41 crystals, half of the frequencies were within 1.6% and nine in ten within 7%, soft ones worst, but no intensity was compared with a measurement."}, "notes": ["By symmetry, the optical modes are 3A1 + 3E, seen in both Raman and infrared spectra.", "Only a few kinds of bond are examined in naming a mode's motion, so it may also stretch others.", "The lines are at their harmonic, transverse frequencies. Stability away from Γ wasn't calculated. Intensities are areas, averaged over directions and for a mole of the formula as it's written. A relative one has the largest as 100. Brackets give the direction of the field that is absorbed. Only the main shares of the kinetic energy are given."], "caution": "Some of these results are doubtful; see the notes after them.", "structure": {"cell": {"a": 4.05, "c": 20.212}, "sites": [["Cd", "3a", 0, 0, 0], ["Ga", "3a", 0, 0, 0.4996], ["As", "3a", 0, 0, 0.8709], ["S", "3a", 0, 0, 0.3844]], "relaxed_in": "r²SCAN", "starting_structure": "a calculated one, made by putting other elements into a structure from the Materials Project or the Crystallography Open Database and relaxing it with the learned potential PET-OMat"}, "values": {"infrared_active_lines": 6, "strongest_line_cm-1": 312, "its_intensity_km_per_mol": 394, "total_intensity_km_per_mol": 1140, "highest_polar_longitudinal_frequency_cm-1": 355, "lines": [{"frequency_cm-1": 52, "symmetry": "E (⊥ c)", "relative_intensity": 0, "raman_active": true, "kinetic_energy": "Cd 44%, As 25%, Ga 24%"}, {"frequency_cm-1": 170, "symmetry": "A1 (∥ c)", "relative_intensity": 12, "raman_active": true, "kinetic_energy": "Cd 56%, Ga 32%"}, {"frequency_cm-1": 225, "symmetry": "A1 (∥ c)", "relative_intensity": 12, "raman_active": true, "kinetic_energy": "As 70%, Ga 23%"}, {"frequency_cm-1": 235, "symmetry": "E (⊥ c)", "relative_intensity": 83, "raman_active": true, "kinetic_energy": "S 83%, Cd 17%"}, {"frequency_cm-1": 257, "symmetry": "E (⊥ c)", "relative_intensity": 83, "raman_active": true, "kinetic_energy": "Ga 51%, As 49%", "motion": "stretches Ga–As"}, {"frequency_cm-1": 312, "symmetry": "A1 (∥ c)", "relative_intensity": 100, "raman_active": true, "kinetic_energy": "S 78%, Ga 21%", "motion": "stretches Ga–S"}]}, "ground_state": {"method": "r²SCAN", "program": "dft", "energy_above_hull_meV_per_atom": 12, "magnetic_order": "none"}, "notes_on_the_results": {"notes": ["The second strongest line, at 235 cm⁻¹, is 83% as strong as the strongest, so a small error could make them change places.", "The Born charges, as means over directions and each element's atoms, are 2.13 for Cd, 2.41 for Ga, −2.01 for As and −2.53 for S. A line's dipole needn't follow from the mean Born charges, since their principal values run from −2.33 to −1.38 for As and from −3.33 to −2.12 for S.", "The remaining notes are on the crystal's structure and ground state.", "At its size, the gap in r²SCAN is typically 20 to 40% too narrow, by our tests, and can be under half the real one."]}, "run_times": {"this_property": ["r²SCAN DFPT Γ-point phonons, permittivity and Born charges with their ground state (4 atoms, 256 k-points, further k-points of its own for the field's response): 25 s on 16 vCPUs (AMD EPYC)."]}}